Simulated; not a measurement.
{"formula": "Ca3Ce2NpN6", "space_group": "C2/m", "property": "Mössbauer parameters", "of": {"nucleus": "237Np"}, "method": {"name": "r²SCAN", "program": "dft", "known_error": "In our tests its isomer shifts missed 6 measured ones by 6 mm/s on average, of a range of 92."}, "notes": ["The parameters are for atoms at rest. They are calculated with harder PAW data than usual. Velocities are for the γ ray of 59.54 keV. The coupling is eQVzz, for the ground level's tabulated quadrupole moment Q of +3886 mb (Stone, IAEA, INDC(NDS)-0833, 2021).", "The isomer shift is against NpAl₂, from the density at the nucleus by a straight line that is fitted to the measured shifts of 6 sites. So few sites, of which only one is in a metal, make the known error itself unsure. The one of Np(VI) was missed by 16 mm/s when it was left out of the fit. We haven't compared this nucleus's calculated couplings with measured ones.", "Spin–orbit coupling is left out, which can move the gradients at and beside Ce and Np. In our tests it moved some heavy elements' by next to nothing, and Bi's in Bi₂Se₃ by over half.", "The gradients are those of the magnetic state, whose order, uneven filling of the orbitals or slight distortion can give a site a gradient or an asymmetry that the structure's symmetry forbids.", "The remaining notes are on the crystal's structure and ground state.", "A partly filled 5f shell has several states in r²SCAN, and a calculation can end in one that is up to 0.1 eV per atom above the lowest, with another gap and another ranking of the magnetic orders.", "The ground state's moments on neptunium are the spins alone, without the orbital moments that spin–orbit coupling brings. The real moments on neptunium, and their order, may be quite different, or they may vanish.", "r²SCAN puts the filled 5f levels of neptunium too high and the empty ones too low, so the real gap may be much wider than r²SCAN's.", "r²SCAN can choose the wrong magnetic order, or give one to a crystal that really has none."], "caution": "The crystal's structure or ground state is in some doubt; see the notes after the results.", "values": {"sites": {"Np": {"isomer_shift_mm_per_s": -14, "quadrupole_coupling_mm_per_s": null}}}, "structure": {"cell": {"a": 6.155, "b": 10.661, "c": 6.053, "beta": 109.81}, "sites": [["Ca", "2a", 0, 0, 0], ["Ca", "4g", 0, 0.3334, 0], ["Ce", "4h", 0, 0.1667, 0.5], ["Np", "2d", 0, 0.5, 0.5], ["N", "4i", 0.2455, 0, 0.7202], ["N", "8j", 0.2378, 0.336, 0.7212]], "relaxed_in": "r²SCAN", "starting_structure": "a calculated one from the Alexandria database"}, "ground_state": {"method": "r²SCAN", "program": "dft", "energy_above_hull_meV_per_atom": 0, "magnetic_order": "ferromagnetic", "kind_of_order_is_decided_in_this_method": false}, "notes_on_the_results": {"notes": ["At Np the calculation gives a quadrupole coupling eQVzz of +65.81 mm/s, from Vzz = +33.6 at 53° to its shortest bond (to N) and η = 0.49, with Vzz in 10²¹ V/m².", "No quadrupole coupling is given as a value, since the f shell may be partly filled, and this calculation can't be relied on for which of its orbitals are filled.", "No hyperfine field is given, since at Np it usually comes mostly from the 5f electrons' orbital moment, which needs spin–orbit coupling.", "The remaining notes are on the crystal's structure and ground state.", "The magnetic order is undecided, since the lowest states are too close to rank with confidence."]}, "run_times": {"this_property": ["r²SCAN single point with electric field gradients (12 atoms, 240 k-points, spin-polarised, 800 eV cutoff): 3.2 min on 16 vCPUs (Intel Xeon)."]}}